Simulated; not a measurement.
{"formula": "Co2PdSn4", "space_group": "R-3m", "property": "orbital make-up of the electronic states", "method": {"name": "r²SCAN, with Löwdin's projections of the states", "program": "our DFT code", "known_error": "In our tests on 61 crystals, our DFT code and VASP agreed within 0.05 eV on a centre and 1 point on a share nine times in ten, but another choice of orbitals often changes a share by 10 to 60% of itself, and typically moves a centre by 0.1 eV, or by 0.3 for an early metal's d and 0.7 for a metal's p."}, "notes": ["Our DFT code projects the states on free atoms' orbitals, made orthogonal by Löwdin's method, and our own script averages over energy, so counts and shares are approximate.", "A shell's centre is the mean energy of the middle 80% of its filled states, over all its element's atoms, and its marks are the means around their 10% and 90% points. Its count includes its share of the bonds, so a formally empty shell has one too.", "Energies are from the Fermi level, and states are counted down to −12 eV, or −17 for Sn 5s and Sn 5p. A shell may have gaps between its marks, so its centre is a mean and needn't be a level. Weight in a distant band can pull a mark far out, and the centre too.", "Densities of states are of both spins, and are converged to about 5%, except beside narrow peaks and in dips. Those at the Fermi level are averaged over about 0.1 eV, so beside a steep edge they take in its tail.", "The rest of the states lies in shells that aren't named, such as most elements' outer s, or in no orbital, as between the atoms. Most metals' empty p shells aren't projected on, so their neighbours' counts and shares take in part of that weight.", "These states are calculated without spin–orbit coupling, which would split Sn 5p.", "The remaining notes are on the crystal's structure and ground state.", "r²SCAN puts the magnetic metals Cr, Fe and Co too low in energy beside many of their compounds, so one that has been made can seem unstable, most of all where that element is among its competing phases. r²SCAN puts grey tin, the reference for Sn, about 0.1 eV per atom too far below white tin, the metal (against the real difference in Mehl et al., arXiv:2010.07168). So a metal's formation energy can be about 0.1 eV too high for each Sn atom, as our fit to measured intermetallics also finds, with a wide scatter. That changes its energy above the hull only where elemental Sn is a competing phase."], "caution": "The crystal's structure or ground state is in some doubt; see the notes after the results.", "values": {"filled_shells": {"Co 3d": {"electrons_per_atom": 8.1, "centre_eV": -1.31, "lower_mark_eV": -3.0, "upper_mark_eV": -0.5}, "Pd 4d": {"electrons_per_atom": 9.3, "centre_eV": -3.37, "lower_mark_eV": -4.7, "upper_mark_eV": -1.8}, "Sn 5s": {"electrons_per_atom": 1.4, "centre_eV": -7.42, "lower_mark_eV": -10.1, "upper_mark_eV": -2.7}, "Sn 5p": {"electrons_per_atom": 2.6, "centre_eV": -3.41, "lower_mark_eV": -7.8, "upper_mark_eV": -0.8}}, "states_at_the_fermi_level_per_eV_per_atom": 0.53, "mean_states_per_eV_per_atom_in_ranges_from_the_fermi_level": {"−1.5 to 0 eV": 1.33, "−0.3 to 0 eV": 0.63, "0 to 0.3 eV": 0.48, "0 to 1.5 eV": 0.39}, "shares_at_the_fermi_level_percent": {"Co 3d": 53, "Sn 5p": 31, "Pd 4d": 6, "Sn 5s": 5, "the rest": 5}, "states_at_the_fermi_level_per_eV_per_atom_of_its_element": {"Co 3d": 0.99, "Pd 4d": 0.23, "Sn 5s": 0.043, "Sn 5p": 0.29}}, "structure": {"cell": {"a": 4.08, "c": 27.378}, "sites": [["Co", "6c", 0, 0, 0.098], ["Pd", "3a", 0, 0, 0], ["Sn", "6c", 0, 0, 0.199], ["Sn", "6c", 0, 0, 0.3859]], "relaxed_in": "r²SCAN", "starting_structure": "a calculated one from the Alexandria database"}, "ground_state": {"method": "r²SCAN", "program": "our DFT code", "energy_above_hull_meV_per_atom": 97, "magnetic_order": "antiferromagnetic", "kind_of_order_is_decided_in_this_method": false}, "notes_on_the_results": {"notes": ["Within 1.5 eV of the Fermi level the density of states, per eV and atom and averaged over about 0.1 eV, is highest (2.37) at −1.00 eV. It stays above half of that from −1.33 to −0.58 eV. Within 1.5 eV of the Fermi level it is lowest (0.34) at +0.70 eV.", "The remaining notes are on the crystal's structure and ground state.", "The magnetic order is undecided, since the lowest states are too close to rank with confidence. Only some starts reach its moments, and DFT often gives such a metal moments that the real one lacks, so this one's may not be real."]}, "run_times": {"this_property": ["Our DFT code, r²SCAN single point with density of states (14 atoms, 180 k-points, 1,280-point k-mesh for the density of states, spin-polarised): 1.8 min on 16 vCPUs (Intel Xeon)."]}}